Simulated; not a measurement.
{"formula": "AgCl", "space_group": "Fm-3m", "property": "sound speeds, the Debye temperature, and rough estimates of the thermal conductivity", "method": {"name": "Christoffel's equation for sound, starting from the crystal as relaxed in r²SCAN+rVV10", "program": "dft", "run_in": "r²SCAN+rVV10", "by_quantity": ["Debye temperature, longitudinal speed of sound, transverse speed of sound: r²SCAN+rVV10, from the elastic constants"], "in_general": "The elastic constants, from strained cells in the ground state's own method, give the speeds and the Debye temperature. Cahill's model gives the conductivity of a glass, and Slack's formula a rough one for the crystal, with no scattering calculated and the anharmonicity guessed from Poisson's ratio. In our test on 51 measured crystals, with r²SCAN's elastic constants, Slack's was typically off by a factor of 2.6, either way. The ground state's own program gives the stresses. Our own scripts fit the elastic constants to them, and apply the published formulas."}, "caution": "Some of these results are doubtful; see the notes after them.", "values": {"longitudinal_sound_speed_of_a_polycrystal_in_km/s": 3.42, "shear_sound_speed_of_a_polycrystal_in_km/s": 1.22, "Debye_mean_of_the_sound_speeds_in_km/s": 1.32, "highest_sound_speed_in_any_direction_in_km/s": 3.77, "lowest_sound_speed_in_any_direction_in_km/s": 0.89, "acoustic_impedance_of_a_polycrystal_in_MRayl": 19.6, "Debye_temperature_from_the_elastic_constants_in_K": 143, "least_lattice_thermal_conductivity_at_300_K_by_Cahill's_model_in_W/(m_K)": 0.41, "lattice_thermal_conductivity_at_300_K_by_Slack's_formula_in_W/(m_K)": 0.4}, "structure": {"cell": {"a": 5.499}, "sites": [["Ag", "4a", 0, 0, 0], ["Cl", "4b", 0.5, 0.5, 0.5]], "relaxed_in": "r²SCAN+rVV10", "starting_structure": "a measured one from the Crystallography Open Database"}, "notes_on_the_results": {"notes": ["Sound, from the elastic constants by the DFT code's r²SCAN+rVV10: in a polycrystal 3.42 km/s lengthwise and 1.22 in shear, from a bulk modulus of 55.6 GPa, a shear modulus of 8.5 GPa and a density of 5.72 g/cm³. Its acoustic impedance is 19.6 MRayl.", "The three waves' speeds in km/s are 3.77, 0.89 and 0.89 along a. Over all directions they range from 0.89 to 3.77.", "Debye temperature: 143 K, from a mean speed of 1.32 km/s, which is over the single crystal's directions and weights the slowest waves most.", "Cahill's model gives 0.41 W/(m K) at 300 K for the conductivity that its lattice would have as a glass, which is roughly the least that it could have.", "Slack's formula gives 0.39 W/(m K) at 300 K, for 2 atoms in the primitive cell and a Grüneisen parameter of 2.98, which is only guessed from Poisson's ratio, 0.43. No scattering of phonons was calculated. That is under the value for a glass, so one of the two estimates has failed here."]}, "run_times": {"this_calculation": ["r²SCAN+rVV10 relaxation in a fixed cell for the elastic constants, 2 runs (2 atoms, 432 k-points, 1 step): 9 to 17 s each on 4 vCPUs (Intel Xeon)."]}}